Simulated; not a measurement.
{"formula": "MnRhTe4", "space_group": "P2/m", "property": "electric field gradients and quadrupole couplings", "method": {"name": "r²SCAN+rVV10", "program": "dft", "known_error": "In our tests on 74 crystals, none a known magnet or with a U, 83 quadrupole couplings lay typically 10% from the measured ones, but small ones can be far off, and in four salts with nearly degenerate d orbitals Fe's Mössbauer splittings were mostly 1.6 to 3 times too large."}, "notes": ["The gradients are for atoms at rest. Vzz is the tensor's principal value of largest size. A coupling is the size of eQVzz/h, for the isotope's tabulated quadrupole moment Q (Stone, IAEA, INDC(NDS)-0833, 2021). A site's number counts its element's sites in the structure's order.", "Spin–orbit coupling is left out, which can move the gradients at and beside Te. In our tests it moved some heavy elements' by next to nothing, and Bi's in Bi₂Se₃ by over half.", "The gradients are those of the magnetic state, whose order, uneven filling of the orbitals or slight distortion can give a site a gradient or an asymmetry that the structure's symmetry forbids. Where it makes a site's atoms differ, the largest is given. An NQR line leaves out the hyperfine field of that order, which would split it.", "The remaining notes are on the crystal's structure and ground state.", "r²SCAN+rVV10 can give a metal moments that are too large, or that the real one lacks, and can choose the wrong order."], "caution": "Some of these results are doubtful; see the notes after them.", "values": {"sites": {"Mn": {"Vzz_1e21_V_per_m2": 1.37, "asymmetry": 0.19, "Vzz_axis": "at 68° to its shortest bond (to Te)", "isotope": "55Mn", "quadrupole_coupling_size_MHz": 11.0, "highest_NQR_line_MHz": 3.27}, "Rh": {"Vzz_1e21_V_per_m2": 2.43, "asymmetry": 0.27}, "Te1": {"Vzz_1e21_V_per_m2": 9.91, "asymmetry": 0.56}, "Te2": {"Vzz_1e21_V_per_m2": 5.34, "asymmetry": 0.9}}}, "structure": {"cell": {"a": 5.564, "b": 3.953, "c": 6.868, "beta": 90.03}, "sites": [["Mn", "1a", 0, 0, 0], ["Rh", "1f", 0, 0.5, 0.5], ["Te", "2m", 0.2507, 0, 0.3402], ["Te", "2n", 0.2531, 0.5, 0.8263]], "relaxed_in": "r²SCAN+rVV10", "starting_structure": "a calculated one from the Alexandria database"}, "ground_state": {"method": "r²SCAN+rVV10", "program": "dft", "energy_above_hull_meV_per_atom": 32, "magnetic_order": "antiferromagnetic"}, "notes_on_the_results": {"notes": ["By Löwdin's projections, Mn's d orbitals hold 5.51 electrons, and dxy + dx²−y² − (dxz + dyz)/2 − dz² is +0.02, with z along the axis of Vzz. These counts move charge from anions to cations, so they compare only between sites with like neighbours, and to about 0.03 electron. A positive imbalance makes Vzz more positive, but uneven p orbitals, which aren't counted, often outweigh it.", "At Rh, Te1 and Te2, a coarser mesh of k-points may change the gradient by up to a quarter, or by 0.04 × 10²¹ V/m² where it is small.", "Where the asymmetry is near 1, Vzz's sign and axis say little."]}, "run_times": {"this_property": ["r²SCAN+rVV10 single point with electric field gradients, 2 runs (12 atoms, spin-polarised): 38 s (294 k-points) and 78 s (616 k-points) on 16 vCPUs (AMD EPYC).", "r²SCAN+rVV10 single point (12 atoms, 320 k-points, spin-polarised): 61 s on 16 vCPUs (AMD EPYC).", "Together these used 47 vCPU-minutes."]}}